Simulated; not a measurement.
{"formula": "Y2Ni3PdGa4", "space_group": "P-4m2", "property": "relaxed structure and formation energy", "method": {"name": "r²SCAN", "program": "dft", "known_error": "On alloys and other crystals with few anions or none in our tests, it missed measured formation enthalpies by 0.05 eV per atom and volumes by 1.5% on average. Its competing phases and elements may have used any of our builds. Put on one zero, their energies agreed within 0.13 meV per atom in nine of ten, but about one magnetic run in fifty ended in another state."}, "notes": ["A learned potential took the relaxation's first steps, and DFT finished it. No distortion of lower symmetry was looked for, except any that an order of spins or orbitals brings, so the crystal may be unstable against one.", "The hull is built from a list of measured and predicted phases of these elements, in the same method. Most of those were relaxed by a learned potential and then loosely by DFT, which in a few left the potential's cell as it was.", "In our tests the cohesive energies of 22 transition metals missed by 0.4 eV per atom on average, and a compound carries its elements' errors in proportion.", "The states at the Fermi level are averaged over about 0.1 eV.", "A label such as Ni1 counts that element's sites, in the structure's order.", "Our list of phases has no other structure of this formula, so none was compared."], "structure": {"cell": {"a": 4.003, "c": 10.272}, "sites": [["Y", "2g", 0, 0.5, 0.2635], ["Ni", "1a", 0, 0, 0], ["Ni", "2g", 0, 0.5, 0.632], ["Pd", "1b", 0.5, 0.5, 0], ["Ga", "1c", 0.5, 0.5, 0.5], ["Ga", "1d", 0, 0, 0.5], ["Ga", "2g", 0, 0.5, 0.8596]], "relaxed_in": "r²SCAN", "before_relaxation": {"source": "a calculated one from the Alexandria database", "space_group": "P-4m2", "cell": {"a": 3.999, "c": 10.581}, "sites": [["Y", "2g", 0, 0.5, 0.2629], ["Ni", "1a", 0, 0, 0], ["Ni", "2g", 0, 0.5, 0.6345], ["Pd", "1b", 0.5, 0.5, 0], ["Ga", "1c", 0.5, 0.5, 0.5], ["Ga", "1d", 0, 0, 0.5], ["Ga", "2g", 0, 0.5, 0.8594]]}}, "values": {"formation_energy_eV_per_atom": -0.664, "energy_above_hull_meV_per_atom": 19, "cohesive_energy_eV_per_atom": 4.43, "band_gap_eV": 0.0, "states_at_fermi_level_per_eV_per_atom": 0.58, "unenhanced_sommerfeld_coefficient_mJ_per_K2_per_mol_of_atoms": 1.37, "density_g_per_cm3": 7.46, "volume_Å3_per_atom": 16.46, "magnetic_order": "none", "dimensions_of_bonding": 3, "is_polar": false, "nearest_neighbours_Å": {"Ni–Ga": 2.34, "Pd–Ga": 2.47, "Y–Ni": 3.03}, "neighbours": {"Y": "6 Ni (4 at 3.03 and 2 at 3.37 Å), 8 Ga (4 at 3.10 and 4 at 3.15 Å) and 2 Pd at 3.37 Å", "Ni1": "4 Ga at 2.47 Å, 4 Pd at 2.83 Å and 4 Y at 3.37 Å [distorted cuboctahedron]", "Ni2": "5 Ga (1 at 2.34 and 4 at 2.42 Å) and 4 Y at 3.03 Å", "Pd": "4 Ga at 2.47 Å, 4 Ni at 2.83 Å and 4 Y at 3.37 Å [distorted cuboctahedron]", "Ga1 and Ga2": "4 Ni at 2.42 Å, 4 Ga at 2.83 Å and 4 Y at 3.15 Å [distorted cuboctahedron]", "Ga3": "3 Ni (1 at 2.34 and 2 at 2.47 Å), 2 Pd at 2.47 Å and 4 Y at 3.10 Å"}, "shortest_distances_of_other_pairs_Å": {"Ni–Ni": 3.92}, "lowest_mixture_of_other_formulas": [{"formula": "YNi3Ga2", "space_group": "P-62m", "share_of_atoms": 0.6, "formation_energy_eV_per_atom": -0.566, "structure_is_by_analogy": true}, {"formula": "YPdGa2", "space_group": "Cmcm", "share_of_atoms": 0.4, "formation_energy_eV_per_atom": -0.857, "structure_is_from": "the Materials Project"}], "energy_above_that_mixture_meV_per_atom": 19}, "notes_on_the_results": {"notes": ["The formation energy is relative to hcp Y (ferromagnetic in r²SCAN, unlike the real metal; the moments lower that metal by about 40 meV per Y atom), ferromagnetic fcc Ni, fcc Pd (ferromagnetic in r²SCAN, unlike the real metal; the moments lower that metal by about 10 meV per Pd atom) and α-Ga.", "The YNi₃Ga₂ in the mixture lies 14 meV per atom below a measured form, which is in space group P6/mmm (COD 1523637).", "No lower state came from starting with parallel or opposed spins. The first, coarse run had moments, which died in the relaxation."]}, "run_times": {"relaxation_and_ground_state": ["The learned potential PET-OMat, first guess at the structure, which DFT may not use (10 atoms): 10 s on 4 vCPUs (AMD EPYC).", "r²SCAN single point, 10 runs: from 12 s (10 atoms, 196 k-points, light settings) to 76 s (20 atoms, 98 k-points, spin-polarised, light settings) on 4 vCPUs (AMD EPYC), summing to 4.6 min.", "r²SCAN single point (20 atoms, 128 k-points, spin-polarised, light settings): 30 s on 16 vCPUs (AMD EPYC).", "r²SCAN relaxation, 2 runs (10 atoms, 256 k-points, spin-polarised, 5 steps): 22 to 23 s each on 16 vCPUs (AMD EPYC).", "r²SCAN single point with band energies (10 atoms, 256 k-points, bands at 148 k-points): 14 s on 16 vCPUs (AMD EPYC).", "Together these used 43 vCPU-minutes."]}}